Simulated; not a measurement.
{"material": "Os(0001) on SrMoO₃(110) (cubic perovskite structure)", "family": "metal films on metallic oxides", "design": {"metal": "Os(0001)", "substrate": "SrMoO3(110)"}, "interface": "Os(0001) on SrMoO₃(110) (cubic perovskite structure)", "metal_structure": "hcp", "model": "A clean film on a clean face, at 0 K. It is strained to a common cell with at least six of its atoms to a layer, and never to a smaller one or a multiple of that, even where the two lattices match, so it usually meets the face at many different sites. The work of adhesion is the work to part them, or twice the metal's surface energy if that is less. The contact angle follows from it by the Young–Dupré equation.", "method": "r²SCAN+rVV10 with PAW at 450 eV, in the DFT code. The learned potential PET-MAD searched for the face's reconstruction and the film's placing, and DFT relaxed the lowest that it found, with the ceramic's lower half held and the film's outer layers rigid. There is no dipole correction. Each material's crystal and surface energy, and an insulator's band edges, were calculated once beforehand, and aren't among this design's timed runs.", "check_against_measurements": {"summary": "No measurement of wetting was found for these crystals, so the values are unchecked. On insulating oxides and halides, the same method's changes were 0.73 J/m² off, against 0.84 for predicting none.", "properties": {}}, "warnings": ["This face is polar, so half of its outermost plane was moved to the slab's other side. A real one may be compensated otherwise."], "caution": "Some of these results are doubtful; see the notes after them.", "work_of_adhesion_J_per_m2": 2.1, "work_to_part_J_per_m2": 2.1, "work_to_part_before_sides_relax_J_per_m2": 3.67, "work_to_part_by_PET_MAD_J_per_m2": 1.44, "given_back_as_sides_relax_J_per_m2": {"film": 0.38, "ceramic": 1.19}, "contact_angle_degrees": 115, "metal_surface_energy_J_per_m2": 3.64, "ceramic_surface_energy_mean_of_both_faces_J_per_m2": 1.74, "first_layer_above_highest_ceramic_atom_angstrom": 1.81, "first_layer_to_nearest_ceramic_atom": {"Os–O": {"least_angstrom": 2.07, "mean_angstrom": 2.73, "film_atoms": 11, "film_atoms_near_the_least": 3, "near_means_within_angstrom": 0.35}, "Os–Mo": {"least_angstrom": 2.31, "mean_angstrom": 3.13, "film_atoms": 11, "film_atoms_near_the_least": 2, "near_means_within_angstrom": 0.35}, "Os–Sr": {"least_angstrom": 3.22, "mean_angstrom": 3.56, "film_atoms": 11, "film_atoms_near_the_least": 5, "near_means_within_angstrom": 0.35}}, "in_the_top_angstrom_of_a_cell_of_the_bare_face": "1 O", "area_angstrom2": 66.6, "film_principal_strains": [-0.0002, -0.0625], "angle_as_laid_between_film_shortest_in_plane_bond_and_face_shortest_repeat_degrees": 11.4, "k_mesh": [4, 3, 1], "crystals": ["SrMoO₃ is indexed in Pm-3m, with a = 3.961 Å, as DFT relaxed it. It started from the Materials Project's entry mp-18747, which PET-MAD relaxed first."], "structure_relaxed_by_PET_MAD": {"cell_angstrom": [[-5.602, 3.961, 0.0], [-5.602, -7.922, 0.0], [0.0, 0.0, 27.082]], "elements": ["O", "O", "O", "Mo", "Mo", "Mo", "O", "O", "O", "Sr", "Sr", "Sr", "O", "O", "O", "O", "O", "O", "Mo", "Mo", "Mo", "O", "O", "O", "Sr", "Sr", "Sr", "O", "O", "O", "O", "O", "O", "Sr", "Sr", "Sr", "Mo", "Mo", "Mo", "O", "O", "O", "O", "O", "O", "Os", "Os", "Os", "Os", "Os", "Os", "Os", "Os", "Os", "Os", "Os", "Os", "Os", "Os", "Os", "Os", "Os", "Os", "Os", "Os", "Os", "Os", "Os", "Os", "Os", "Os", "Os", "Os", "Os", "Os", "Os", "Os", "Os", "Os", "Os", "Os", "Os", "Os", "Os", "Os", "Os", "Os", "Os", "Os"], "positions_angstrom": [[-9.576, -3.96, 5.5], [-3.975, 0.001, 5.5], [-3.975, -3.96, 5.5], [-5.446, -3.958, 6.559], [-11.047, -3.958, 6.559], [-5.446, 0.002, 6.559], [-5.625, -1.98, 6.553], [-5.625, -5.941, 6.553], [-5.625, 1.981, 6.553], [-8.319, -1.979, 6.534], [-8.319, -5.94, 6.534], [-2.717, -1.979, 6.534], [-10.04, -3.962, 8.249], [-4.439, -0.001, 8.249], [-4.439, -3.962, 8.249], [-7.156, -3.96, 7.737], [-1.554, 0.001, 7.737], [-7.156, 0.001, 7.737], [-8.402, -3.961, 9.346], [-2.801, -0.0, 9.346], [-2.801, -3.961, 9.346], [-8.402, -1.981, 9.346], [-2.801, 1.98, 9.346], [-2.801, -1.981, 9.346], [-5.602, -1.981, 9.346], [-5.602, -5.942, 9.346], [-5.602, 1.98, 9.346], [-6.812, -4.001, 10.346], [-1.246, 0.014, 10.419], [-6.783, 0.01, 10.413], [-9.454, -4.02, 11.078], [-3.952, 0.042, 10.994], [-3.889, -3.93, 11.094], [-8.094, -2.04, 11.976], [-2.446, 1.947, 11.96], [-2.552, -1.825, 12.002], [-5.145, -3.973, 12.61], [0.488, -0.022, 12.651], [-5.495, -0.019, 12.33], [-5.485, -1.998, 11.929], [-5.206, -5.997, 12.072], [-5.441, 2.048, 12.078], [-6.958, -4.09, 12.992], [-1.386, 0.14, 13.184], [-7.349, 0.124, 12.974], [-4.998, -0.237, 14.541], [-2.593, -0.942, 15.137], [-5.623, 2.226, 15.094], [-7.141, -2.017, 15.15], [-4.597, -2.774, 14.943], [-7.574, 0.466, 15.0], [-9.248, -3.846, 14.774], [-6.707, -4.543, 15.014], [-9.702, -1.308, 14.979], [-8.725, -6.351, 15.177], [-6.209, -7.111, 15.003], [-6.582, -0.6, 17.228], [-4.06, -1.324, 17.232], [-7.117, 1.897, 17.217], [-8.657, -2.416, 17.214], [-6.077, -3.143, 17.184], [-3.541, -3.848, 17.129], [-10.662, -4.194, 17.145], [-8.128, -4.906, 17.232], [-5.582, -5.654, 17.153], [-4.576, 1.182, 17.269], [-7.616, -7.447, 17.25], [-5.089, -0.244, 19.427], [-2.543, -0.964, 19.427], [-5.599, 2.277, 19.427], [-7.126, -2.044, 19.427], [-4.58, -2.764, 19.427], [-7.636, 0.477, 19.427], [-9.163, -3.844, 19.427], [-6.617, -4.565, 19.427], [-9.672, -1.324, 19.427], [-8.654, -6.365, 19.427], [-6.108, -7.085, 19.427], [-6.617, -0.604, 21.582], [-4.071, -1.324, 21.582], [-7.126, 1.917, 21.582], [-8.654, -2.404, 21.582], [-6.108, -3.124, 21.582], [-3.562, -3.844, 21.582], [-10.691, -4.204, 21.582], [-8.145, -4.925, 21.582], [-5.599, -5.645, 21.582], [-4.58, 1.197, 21.582], [-7.636, -7.445, 21.582]]}, "structure_relaxed_by_DFT": {"cell_angstrom": [[-5.602, 3.961, 0.0], [-5.602, -7.922, 0.0], [0.0, 0.0, 27.082]], "elements": ["O", "O", "O", "Mo", "Mo", "Mo", "O", "O", "O", "Sr", "Sr", "Sr", "O", "O", "O", "O", "O", "O", "Mo", "Mo", "Mo", "O", "O", "O", "Sr", "Sr", "Sr", "O", "O", "O", "O", "O", "O", "Sr", "Sr", "Sr", "Mo", "Mo", "Mo", "O", "O", "O", "O", "O", "O", "Os", "Os", "Os", "Os", "Os", "Os", "Os", "Os", "Os", "Os", "Os", "Os", "Os", "Os", "Os", "Os", "Os", "Os", "Os", "Os", "Os", "Os", "Os", "Os", "Os", "Os", "Os", "Os", "Os", "Os", "Os", "Os", "Os", "Os", "Os", "Os", "Os", "Os", "Os", "Os", "Os", "Os", "Os", "Os"], "positions_angstrom": [[-9.576, -3.96, 5.5], [-3.975, 0.001, 5.5], [-3.975, -3.96, 5.5], [-5.446, -3.958, 6.559], [-11.047, -3.958, 6.559], [-5.446, 0.002, 6.559], [-5.625, -1.98, 6.553], [-5.625, -5.941, 6.553], [-5.625, 1.981, 6.553], [-8.319, -1.979, 6.534], [-8.319, -5.94, 6.534], [-2.717, -1.979, 6.534], [-10.04, -3.962, 8.249], [-4.439, -0.001, 8.249], [-4.439, -3.962, 8.249], [-7.156, -3.96, 7.737], [-1.554, 0.001, 7.737], [-7.156, 0.001, 7.737], [-8.402, -3.961, 9.346], [-2.801, 0.0, 9.346], [-2.801, -3.961, 9.346], [-8.402, -1.981, 9.346], [-2.801, 1.98, 9.346], [-2.801, -1.981, 9.346], [-5.602, -1.981, 9.346], [-5.602, -5.942, 9.346], [-5.602, 1.98, 9.346], [-6.812, -3.986, 10.363], [-1.252, 0.011, 10.419], [-6.8, 0.013, 10.41], [-9.438, -4.023, 11.066], [-3.948, 0.044, 11.011], [-3.882, -3.932, 11.093], [-8.085, -2.048, 11.967], [-2.451, 1.928, 11.953], [-2.541, -1.833, 11.985], [-5.148, -3.995, 12.565], [0.487, -0.01, 12.586], [-5.485, -0.025, 12.354], [-5.49, -1.965, 11.945], [-5.234, -6.024, 12.018], [-5.446, 2.052, 12.073], [-6.943, -4.118, 12.96], [-1.369, 0.099, 13.139], [-7.325, 0.126, 12.941], [-5.04, -0.246, 14.607], [-2.61, -0.953, 15.083], [-5.633, 2.23, 15.04], [-7.153, -2.033, 15.086], [-4.618, -2.782, 14.901], [-7.631, 0.45, 14.967], [-9.282, -3.869, 14.796], [-6.714, -4.556, 14.988], [-9.718, -1.315, 14.933], [-8.722, -6.354, 15.099], [-6.228, -7.123, 14.962], [-6.624, -0.626, 17.185], [-4.082, -1.327, 17.188], [-7.137, 1.893, 17.143], [-8.668, -2.416, 17.166], [-6.109, -3.135, 17.142], [-3.584, -3.86, 17.086], [-10.696, -4.204, 17.107], [-8.168, -4.931, 17.182], [-5.605, -5.664, 17.112], [-4.597, 1.181, 17.196], [-7.657, -7.46, 17.196], [-5.121, -0.248, 19.341], [-2.574, -0.968, 19.341], [-5.63, 2.272, 19.341], [-7.158, -2.049, 19.341], [-4.611, -2.769, 19.341], [-7.667, 0.472, 19.341], [-9.194, -3.849, 19.341], [-6.648, -4.569, 19.341], [-9.704, -1.329, 19.341], [-8.685, -6.37, 19.341], [-6.139, -7.09, 19.341], [-6.648, -0.608, 21.497], [-4.102, -1.329, 21.497], [-7.158, 1.912, 21.497], [-8.685, -2.409, 21.497], [-6.139, -3.129, 21.497], [-3.593, -3.849, 21.497], [-10.722, -4.209, 21.497], [-8.176, -4.93, 21.497], [-5.63, -5.65, 21.497], [-4.611, 1.192, 21.497], [-7.667, -7.45, 21.497]]}, "notes_on_the_results": {"known_limit": "The work to part is the strained film's, while the metal's surface energy is the unstrained one. The contact angle, the cap on the work of adhesion and any interface energy therefore mix the two, and may be biased where the strain changes the film's area by over 5%, as it does in this cell. The size of that bias wasn't calculated. There is no Hubbard U, and no spin unless the metal is a magnet, so the oxide's metal ions at the cut face may be poorly described. "}, "run_times": ["search of a film's placings with PET-MAD (89 atoms): 74 s on 16 vCPUs (AMD EPYC).", "r²SCAN+rVV10 relaxation of a slab, 5 runs (44 to 89 atoms): 26 to 663 s each on 16 vCPUs (AMD EPYC)."]}